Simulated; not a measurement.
{"formula": "Mn2GeO4", "space_group": "Imma", "property": "refractive index and optical absorption", "method": {"name": "r²SCAN+U by independent particles, moved to HSE06's gap, without excitons, local fields, phonons or spin–orbit coupling", "program": "dft", "known_error": "We have no test on magnets, and in our tests on 54 other crystals with direct gaps over 1.2 eV, it missed the refractive index measured below the gap by 3% on average."}, "notes": ["In a magnet one shift for all transitions is crude, and those within an ion's own shell, which colour many such crystals, are missing. Its magnetic order, with its orbitals, has less symmetry than the given structure, and so adds to any difference between polarisations. Domains, or warmth, would average that part out.", "The onsets share the error of HSE06's gap. In our tests on eight chalcogenides of divalent manganese, HSE06 missed the measured gap by 0.3 eV on average, and was about 1 eV too narrow in the one oxide.", "The remaining notes are on the crystal's structure and ground state.", "The measured crystal that matches it was made under high pressure, and may be only metastable at normal pressure.", "In our tests on oxides of divalent Mn or Ni, the gap in r²SCAN with a U was mostly too narrow, by up to 1.8 eV.", "r²SCAN+U can choose the wrong magnetic order, or give one to a crystal that really has none."], "caution": "The crystal's structure or ground state is in some doubt; see the notes after the results.", "structure": {"cell": {"a": 6.037, "b": 12.107, "c": 8.774}, "sites": [["Mn", "4a", 0, 0, 0], ["Mn", "4e", 0, 0.25, 0.0316], ["Mn", "8g", 0.25, 0.6285, 0.25], ["Ge", "8h", 0, 0.1192, 0.3836], ["O", "4e", 0, 0.25, 0.2801], ["O", "4e", 0, 0.25, 0.786], ["O", "8h", 0, 0.0084, 0.2537], ["O", "16j", 0.2415, 0.1233, 0.4959]], "relaxed_in": "r²SCAN+U (U = 1.7 eV on Mn)", "starting_structure": "a measured one from the Crystallography Open Database"}, "values": {"refractive_index_at_long_wavelengths": 1.96, "electronic_permittivity": 3.85, "refractive_index_at_589_nm": 2.02, "refractive_index_at_589_nm_by_polarisation": {"along a": 2.02, "along b": 2.03, "along c": 2.0}, "birefringence_at_long_wavelengths": 0.029, "birefringence_at_589_nm": 0.036, "abbe_number": null, "onset_of_direct_absorption_at_1_per_μm_eV": 3.3, "onset_above_band_gap_eV": 1.35, "onset_of_direct_absorption_at_10_per_μm_eV": 4.33, "direct_absorption_at_589_nm_per_μm": 0, "efficiency_of_an_ideal_solar_cell_0.5_μm_thick_by_direct_absorption_percent": 2.5}, "measured": ["Measured on Mn2GeO4 (high-pressure form, orthorhombic, Pbam): refractive index 2.04 (mean index)."], "ground_state": {"method": "r²SCAN+U", "program": "dft", "energy_above_hull_meV_per_atom": 0, "magnetic_order": "ferrimagnetic"}, "notes_on_the_results": {"notes": ["Every transition is moved up by 0.89 eV, which makes the least direct gap 1.96 eV, as in HSE06. That is also its band gap, to within 0.02 eV.", "The transition across r²SCAN+U's least direct gap, at Γ, is forbidden or nearly so: its Kane energy 2|p|²/m is under 0.01 eV. The first transition at that point whose mean Kane energy is 1 eV or more lies 2.48 eV higher.", "Direct absorption that is under 1 per μm, but can still matter in a thick piece, begins at the least direct gap of 1.96 eV.", "Some polarisation reaches 1 per μm at 3.22 eV, and at 3.38 eV all of them do, a spread of 0.15 eV. By axis, it is first reached at 3.22 eV along a, 3.29 eV along b and 3.38 eV along c.", "Up to 9 eV, the mean ε₂, smoothed, has a peak of 2.2 at 5.2 eV.", "The mean index rises by 0.0471 from 656 to 486 nm, for an Abbe number of 21.6, which doesn't count, since the crystal absorbs at or near those wavelengths.", "Sunlight (AM1.5G) offers 15.8 mA/cm² above the band gap of 1.95 eV, of which a film 500 nm thick on a mirror, with no reflection at its front, absorbs 1.7. With only the radiative loss of a perfect absorber with that gap, a film's efficiency would be 2.5%.", "The remaining notes are on the crystal's structure and ground state.", "Its opposed Mn moments are equal, as in an antiferromagnet, and it counts as ferrimagnetic only because no symmetry relates their sites.", "In rougher runs, whose k-points may differ, another magnetic order has nearly the lowest one's energy, and a gap in r²SCAN+U that is about 0.5 eV wider.", "In its magnetic order, a distortion shifts atoms by up to 0.02 Å, which is averaged out in the structure that is given."]}, "run_times": {"this_property": ["HSE06 single point (28 atoms, 32 k-points, spin-polarised): 78 s on 16 vCPUs (AMD EPYC).", "r²SCAN+U single point with independent-particle optics, 2 runs (28 atoms, 180 k-points, spin-polarised): 2.0 min (1 k-point for the optics, 75 empty bands) and 45 min (114 empty bands) on 16 vCPUs (AMD EPYC).", "Together these used 13 vCPU-hours."]}}